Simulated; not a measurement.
{"formula": "Rb2HfS4", "space_group": "Pbca", "property": "relaxed structure and formation energy", "method": {"name": "r²SCAN+rVV10", "program": "dft", "known_error": "On compounds with a large volume per atom in our tests, it missed measured formation enthalpies by 0.06 eV per atom and volumes by 1.7% on average. Its competing phases and elements may have used any of our builds. Put on one zero, their energies agreed within 0.13 meV per atom in nine of ten, but about one magnetic run in fifty ended in another state."}, "notes": ["A learned potential took the relaxation's first steps, and DFT finished it. No distortion of lower symmetry was looked for, except any that an order of spins or orbitals brings, so the crystal may be unstable against one.", "The values with spin–orbit coupling rest on a further run, with no atom moved. All the others leave it out.", "The hull is built from a list of measured and predicted phases of these elements, in the same method. Most of those were relaxed by a learned potential and then loosely by DFT, which in a few left the potential's cell as it was.", "In our tests the cohesive energies of 22 transition metals missed by 0.4 eV per atom on average, and a compound carries its elements' errors in proportion.", "A label such as Rb1 counts that element's sites, in the structure's order.", "The formation energy is relative to bcc Rb, hcp Hf and orthorhombic S₈.", "Our list of phases has no other structure of this formula, so none was compared.", "The gap in r²SCAN+rVV10 is typically 20 to 30% too narrow, by our tests."], "values": {"formation_energy_eV_per_atom": -1.521, "energy_above_hull_meV_per_atom": 0, "cohesive_energy_eV_per_atom": 4.47, "band_gap_eV": 2.42, "gap_is_direct": false, "least_direct_gap_eV": 2.47, "density_g_per_cm3": 4.15, "volume_Å3_per_atom": 27.32, "magnetic_order": "none", "formation_energy_with_spin_orbit_eV_per_atom": -1.52, "band_gap_with_spin_orbit_eV": 2.4, "least_direct_gap_with_spin_orbit_eV": 2.45, "dimensions_of_bonding": 3, "is_polar": false, "nearest_neighbours_Å": {"S–S": 2.11, "Hf–S": 2.47, "Rb–S": 3.16}, "neighbours": {"Rb1": "10 S at 3.28 to 4.01 Å [1 more S at 4.76 Å]", "Rb2": "8 S (7 at 3.16 to 3.57 and 1 at 4.07 Å) and 2 Rb at 3.93 Å [1 more S at 4.26 Å]", "Hf": "6 S at 2.47 to 2.59 Å", "S1": "1 S at 2.11 Å, 1 Hf at 2.59 Å (S–S–Hf 65°) and 5 Rb at 3.43 to 3.67 Å", "S2": "1 S at 2.11 Å, 1 Hf at 2.57 Å (S–S–Hf 66°) and 5 Rb (4 at 3.34 to 3.57 and 1 at 4.07 Å)", "S3": "2 Hf at 2.47 and 2.57 Å (93° apart) and 4 Rb (3 at 3.16 to 3.34 and 1 at 4.01 Å)", "S4": "2 Hf at 2.49 and 2.50 Å (94° apart) and 4 Rb at 3.28 to 3.79 Å"}, "shortest_distances_of_other_pairs_Å": {"Hf–Hf": 3.66}, "lowest_mixture_of_other_formulas": [{"formula": "Rb2HfS3", "space_group": "Pnma", "share_of_atoms": 0.6, "formation_energy_eV_per_atom": -1.735, "structure_is_from": "Alexandria"}, {"formula": "Rb4Hf3S14", "space_group": "C2/c", "share_of_atoms": 0.3, "formation_energy_eV_per_atom": -1.294, "structure_is_from": "the Materials Project"}, {"formula": "Rb2S5", "space_group": "P2_12_12_1", "share_of_atoms": 0.1, "formation_energy_eV_per_atom": -0.74, "structure_is_from": "the Materials Project"}], "energy_above_that_mixture_meV_per_atom": -18}, "structure": {"cell": {"a": 6.682, "b": 23.463, "c": 9.757}, "sites": [["Rb", "8c", 0.0405, 0.1977, 0.069], ["Rb", "8c", 0.1915, 0.5346, 0.3556], ["Hf", "8c", 0.0333, 0.1317, 0.673], ["S", "8c", 0.0463, 0.1593, 0.4167], ["S", "8c", 0.1308, 0.587, 0.0394], ["S", "8c", 0.1512, 0.5688, 0.6674], ["S", "8c", 0.2323, 0.7033, 0.7708]], "relaxed_in": "r²SCAN+rVV10", "before_relaxation": {"source": "a calculated one from the Materials Project", "space_group": "Pbca", "cell": {"a": 6.723, "b": 23.921, "c": 9.829}, "sites": [["Rb", "8c", 0.0469, 0.1993, 0.0722], ["Rb", "8c", 0.1928, 0.534, 0.3582], ["Hf", "8c", 0.034, 0.1309, 0.6739], ["S", "8c", 0.0527, 0.159, 0.4209], ["S", "8c", 0.1259, 0.5887, 0.0402], ["S", "8c", 0.1536, 0.5686, 0.6709], ["S", "8c", 0.2312, 0.7008, 0.771]]}}, "notes_on_the_results": {"notes": ["Through its 6 S, Hf shares edges with 2 Hf. That count leaves out Rb.", "The relaxed crystal is itself among the listed phases, one from the Materials Project, and the Materials Project or the COD lists a sample in its space group.", "No moments survive from a start with parallel spins.", "The band gap is indirect, from Γ to a point near k = (0.36, 0, 0.36). The least direct gap lies at Γ. Here k is in the reciprocal axes of the conventional cell."]}, "run_times": {"relaxation_and_ground_state": ["The learned potential PET-MAD, first guess at the structure, which DFT may not use (56 atoms): 11 s on 4 vCPUs (Intel Xeon).", "r²SCAN+rVV10 single point, 3 runs (56 atoms): from 44 s (6 k-points) to 2.5 min (24 k-points) on 4 vCPUs, summing to 5.6 min.", "r²SCAN+rVV10 relaxation (56 atoms, 8 k-points, 6 steps): 99 s on 4 vCPUs (Intel Xeon 6975P-C).", "r²SCAN+rVV10 single point with band energies, 3 runs (56 atoms, 8 k-points): from 31 s (bands at 19 k-points) to 61 s (bands at 40 k-points) on 16 vCPUs, summing to 2.4 min.", "r²SCAN+rVV10+SOC single point with band energies (56 atoms, 6 k-points, bands at 13 k-points): 96 s on 16 vCPUs (AMD EPYC).", "Together these used 94 vCPU-minutes."]}}